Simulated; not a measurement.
{"formula": "Na4OBr2", "space_group": "I4/mmm", "property": "large polarons", "method": {"name": "r²SCAN, by Fröhlich's model and Feynman's solution of it, from the band masses, the Born charges and the vibrations at Γ", "program": "dft", "known_error": "In our tests on six simple semiconductors and halides, the electrons' coupling lay within 20% of the value that follows from measurements in five (listed by Devreese, arXiv:cond-mat/0004497) and was half of it in CuCl (whose measured phonon we took from memory), and holes, edges of d or f bands and compounds of Pb, Bi or Po weren't tested."}, "notes": ["Spin–orbit coupling is left out. Where an edge is made of the levels of Br, other than s levels, it can change that carrier's mass severalfold, and the other values change with the mass.", "Masses are in electron masses, at the polar phonons' energy from each band edge, and α is the Fröhlich coupling. The model leaves out short-range forces, which can trap a carrier whatever its α.", "The remaining notes are on the crystal's structure and ground state.", "The gap in r²SCAN is typically 20 to 30% too narrow, by our tests."], "structure": {"cell": {"a": 4.484, "c": 14.853}, "sites": [["Na", "4c", 0, 0.5, 0], ["Na", "4e", 0, 0, 0.1521], ["O", "2a", 0, 0, 0], ["Br", "4e", 0, 0, 0.3495]], "relaxed_in": "r²SCAN", "starting_structure": "a measured one from the Crystallography Open Database"}, "values": {"electron_frohlich_coupling": 3.15, "electron_polaron_binding_meV": 89, "electron_polaron_mass_m_e": 0.67, "hole_frohlich_coupling": 12.1, "hole_polaron_binding_meV": null, "hole_polaron_mass_m_e": null, "mean_longitudinal_polar_phonon_meV": 27}, "ground_state": {"method": "r²SCAN", "program": "dft", "energy_above_hull_meV_per_atom": 1, "magnetic_order": "none"}, "notes_on_the_results": {"notes": ["ε∞ is 2.79 and ε₀ is 8.18, and 1/ε∞ − 1/ε₀, as a mean over directions, is 0.234. The longitudinal polar modes that screen most lie between 16 and 55 meV. One mean stands for them only roughly.", "Electrons, at Γ: the conductivity mass is 0.34, and α uses ⟨√m⟩² = 0.34. Summed over the polar modes, α is 3.15, and with a mean phonon of 27 meV the length √(ħ/2mω) is 20.4 Å. The polaron is bound by 89.3 meV, and its mass is 0.67.", "Holes, at Γ: the conductivity mass is 5.5, and α uses ⟨√m⟩² = 5.2, over 2 bands. Summed over the polar modes, α is 12.15, and with a mean phonon of 27 meV the length √(ħ/2mω) is 5.2 Å. The polaron is bound by 505 meV, and its mass is 2400. With the band's anisotropy, the coupling adds to the polaron's mass, to first order, as α = 14.97 would in a round band. The bands' mixing, which is left out, would make the polaron heavier. By direction and band, the masses run from about 1.0 to 41 or more, so one mass stands for them only roughly. The polaron's binding and mass count as no value, since so strongly coupled a carrier may well trap itself and hop, which a large polaron's model doesn't describe.", "Each band within 0.12 eV of an edge is calculated out to 0.4 Å⁻¹ from it, and interpolated smoothly between the calculated directions. The conductivity mass is from the carriers' mean squared speed in those bands, by Boltzmann's weights. Their kT is set to two fifths of the phonons' energy, so that a parabolic band's current would be carried at that energy.", "For the coupling and the range of masses, a band is taken as a parabola in each direction, which understates α and the polaron's mass where it flattens further out. Where it doesn't reach the phonons' energy, the parabola is fitted where it comes nearest to that, and is rough. In the coupling, a split-off band counts by its Boltzmann factor at 300 K, or is left out if it's over 0.04 eV away and flat in some direction. A polaron's mass is the conductivity mass times the factor that Feynman's whole solution gives for the ellipsoid that best fits its band."]}, "run_times": {"this_property": ["r²SCAN DFPT Γ-point phonons, permittivity and Born charges with their ground state (7 atoms, 100 k-points, further k-points of its own for the field's response): 17 s on 16 vCPUs (Intel Xeon).", "r²SCAN single point with band energies (7 atoms, 75 k-points, bands at 49 k-points): 7 s on 4 vCPUs (AMD EPYC).", "Together these used 5.0 vCPU-minutes."]}}